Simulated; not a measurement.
{"material": "Fm-3m Co₂MnAl(110) on P6₃/mmc PdTe(10-10)", "family": "joints between two conductors", "design": {"substrate": "PdTe", "film": "Co2MnAl", "fit": 1}, "method": "One abrupt interface between two stoichiometric slabs in vacuum, at 0 K, with the film strained to the substrate. Indices are on the axes of each space group's standard setting. Each crystal was relaxed beforehand in r²SCAN+rVV10 in VASP. The learned potential PET-MAD ranked its faces and endings, and with D3 chose the arrangement, and but for magnetic metals and some other magnets set the film's thinning and inner displacements and each slab's far face, which DFT holds as they are. r²SCAN+rVV10 in our DFT code (PAW, 480 eV, dipole correction) relaxed up to 6 Å on each side of the interface, and the same atoms of each slab alone, for up to three pairs of endings. The values are those of the pair with the highest work of separation less the cost of its two cuts, which is the potential's less what the bare slabs gain in DFT.", "check_against_measurements": {"summary": "The works were compared with published values for 30 pairs. The 6 pairs of solid elements, whose values rest on estimated surface energies, were 0.27 J/m² off (root mean square), but the 24 of a metal on a carbide, nitride or boride, mostly measured as liquid drops and then raised by 28% (the median by which the solid metals' calculated surface energies exceed their liquids' measured surface tensions), were 1.3 J/m² too high on average, and their differences hardly beat predicting none (1.15 against 1.26 J/m²). The work functions of 41 faces, nearly all of elements, were 0.31 eV off, and 0.11 eV too low on average. Works between other compounds, and the distance, are unchecked. About a fifth of the library was added after this comparison: most of its magnets, ordered alloys and semimetals, every crystal of over 24 atoms, and those with Pr, Nd or a noble gas.", "properties": {"work of separation": {"bar": "missed, with an error in a change of 1.18 J/m², against a bar of 0.45 and 1.44 for predicting no change", "least_change_taken_as_resolved": "1.45 J/m²"}, "contact potential": {"bar": "missed, with an error in a change of 0.41 eV, against a bar of 0.30 and 0.82 for predicting no change", "least_change_taken_as_resolved": "0.45 eV"}}}, "warnings": ["r²SCAN often makes a magnetic metal's moments too large, as it may Co₂MnAl's.", "Nothing tests how far the two crystals would react in time, or whether this interface could be grown. Other faces, endings or oxygen contents can give very different values."], "substrate": {"formula": "PdTe", "space_group": "P6_3/mmc", "lattice_lengths_A": [4.17, 4.17, 5.708], "face": "(10-10)", "cells_in_the_ending": 1, "outer_planes_before_relaxing": "Te, Pd₂ at 1.2 Å, Te at 2.4 Å", "on_the_relaxed_bare_face": "each element's outermost atom lies at a depth of 0.0 Å for Te and 1.2 Å for Pd", "bare_work_function_eV": 4.96}, "film": {"formula": "Co2MnAl", "space_group": "Fm-3m", "lattice_lengths_A": [5.646, 5.646, 5.646], "face": "(110)", "cells_in_the_ending": 1, "outer_planes_before_relaxing": "Co₂MnAl, Co₂MnAl at 2.0 Å", "on_the_relaxed_bare_face": "each element's outermost atom lies at a depth of 0.0 Å for Co, 0.1 Å for Mn and 0.1 Å for Al", "note": "The lattice lengths are the unstrained crystal's, and the bare levels the strained film's.", "bare_work_function_eV": 4.72}, "fit": "1 cell of Co₂MnAl(110) on 1 of PdTe(10-10), with [1-10] along [1-210], in 23.8 Å² and 40 atoms; the film is strained by +4.5% and +1.1% in the plane and −3.1% along its normal", "values": {"work_of_separation_J_per_m2": 2.58, "shortest_distance_across_A": 2.46, "contact_potential_eV": -0.24}, "standard_errors": {}, "definitions": {"work_of_separation_J_per_m2": "The energy to part the interface into two relaxed slabs, with the film still strained.", "shortest_distance_across_A": "The shortest distance between an atom of the substrate and one of the film.", "contact_potential_eV": "The film's work function less the substrate's, on the bare faces that join."}, "search": ["the learned potential PET-MAD, with D3's dispersion, relaxed 32 placings, and has a work of separation of 2.33 J/m² for this one", "PdTe ends, before relaxing and in one cell of its face, in Te, Pd₂ at 1.2 Å, Te at 2.4 Å", "Co₂MnAl ends, before relaxing and in one cell of its face, in Co₂MnAl, Co₂MnAl at 2.0 Å", "the potential has no spin, and was given Ni in place of Co and Cr in place of Mn", "in the search, magnetic Co₂MnAl kept its bulk's structure throughout"], "other_endings": [], "bonding": "shortest distance across 2.46 Å (Al–Pd, the film's atom first); contacts within 1.17 times their covalent radii and 0.7 Å of both atoms' shortest: Al–Pd 4.2 per nm² at 2.46 Å, Co–Te 8.4 per nm² at 2.49–2.51 Å, Mn–Pd 4.2 per nm² at 2.78 Å, Mn–Te 8.4 per nm² at 2.91–2.95 Å, Co–Pd 8.4 per nm² at 2.92–2.94 Å", "magnetism": ["bulk Co₂MnAl is ferromagnetic, with 0.8 µB on Co and 2.9 µB on Mn and 4.1 µB for each formula unit, which came lowest from 10 collinear starts in VASP's r²SCAN before it was relaxed, by 54 meV for each magnetic atom; longer and non-collinear orders weren't tried, and the real crystal's may differ", "in our DFT code's spheres, which differ from VASP's, its magnetic atoms nearest the interface have 1.4 to 1.5 µB on Co and 3.5 µB on Mn, against 1.6 µB on Co and 3.5 µB on Mn at the bare face; inside the slab they have 0.8 to 0.9 µB on Co and 2.9 µB on Mn", "with spins started as in the bulk, the joined cell has 30.5 µB, and its parts 30.5"], "moments_of_the_structures_atoms_bohr_magnetons": [0.0, 0.0, 0.0, 0.0, 0.0, 0.0, 0.0, 0.0, -0.0, -0.01, -0.0, -0.0, 0.01, 0.03, 0.1, 0.01, 1.49, 1.5, 3.49, -0.11, 1.04, 1.04, 2.91, -0.1, 0.86, 0.85, 2.89, -0.09, 0.89, 0.87, 2.93, -0.1, 1.12, 1.12, 3.01, -0.1, 1.49, 1.35, 3.49, -0.07], "structure": {"cell_A": [[4.17, 0.0, 0.0], [0.0, 5.708, 0.0], [0.0, 0.0, 38.4]], "symbols": "Te Pd Pd Te Te Pd Pd Te Te Pd Pd Te Te Pd Pd Te Co Co Mn Al Co Co Mn Al Co Co Mn Al Co Co Mn Al Co Co Mn Al Co Co Mn Al", "substrate_atoms": 16, "positions_from_the_learned_potential_A": [[0.01, 1.41, 6.97], [2.09, 0.01, 8.17], [2.09, 2.82, 8.17], [0.01, 4.27, 9.19], [2.09, 1.42, 10.57], [0.0, 5.69, 11.69], [4.17, 2.86, 11.7], [2.08, 4.28, 12.89], [0.0, 1.43, 14.1], [2.09, 0.04, 15.27], [2.08, 2.87, 15.38], [0.0, 4.34, 16.39], [2.09, 1.48, 17.74], [0.04, 5.67, 18.75], [0.06, 2.52, 19.58], [2.14, 4.28, 19.73], [0.48, 2.79, 31.43], [0.48, 5.64, 31.43], [2.56, 1.36, 31.43], [2.56, 4.22, 31.43], [2.56, 5.64, 29.5], [2.56, 2.79, 29.5], [0.48, 4.22, 29.5], [0.48, 1.36, 29.5], [0.48, 2.79, 27.56], [0.48, 5.64, 27.56], [2.56, 1.36, 27.56], [2.56, 4.22, 27.56], [2.56, 5.64, 25.63], [2.56, 2.79, 25.63], [0.48, 4.22, 25.63], [0.48, 1.36, 25.63], [0.48, 2.79, 23.69], [0.48, 5.64, 23.69], [2.56, 1.36, 23.69], [2.56, 4.22, 23.69], [2.56, 5.64, 21.76], [2.56, 2.79, 21.76], [0.48, 4.22, 21.76], [0.48, 1.36, 21.76]], "relaxed_positions_A": [[0.01, 1.41, 6.97], [2.09, 0.01, 8.17], [2.09, 2.82, 8.17], [0.01, 4.27, 9.19], [2.09, 1.42, 10.57], [0.0, 5.69, 11.69], [4.17, 2.86, 11.7], [2.08, 4.28, 12.89], [0.0, 1.43, 14.1], [2.1, 0.03, 15.28], [2.11, 2.87, 15.36], [0.03, 4.3, 16.41], [2.14, 1.4, 17.74], [0.08, 5.61, 18.81], [0.12, 2.45, 19.72], [2.18, 4.21, 19.77], [0.15, 2.82, 31.64], [0.15, 5.68, 31.64], [2.24, 1.4, 31.64], [2.24, 4.25, 31.64], [2.24, 5.68, 29.71], [2.24, 2.82, 29.71], [0.15, 4.25, 29.71], [0.15, 1.4, 29.71], [0.15, 2.82, 27.77], [0.15, 5.68, 27.77], [2.24, 1.4, 27.77], [2.24, 4.25, 27.77], [2.22, 5.67, 25.78], [2.22, 2.83, 25.78], [0.14, 4.25, 25.8], [0.14, 1.4, 25.79], [0.14, 2.84, 23.82], [0.14, 5.66, 23.81], [2.22, 1.39, 23.81], [2.22, 4.25, 23.78], [2.21, 5.79, 21.71], [2.22, 2.72, 21.76], [0.12, 4.25, 21.83], [0.13, 1.4, 21.94]], "largest_force_eV_per_A": 0.073}, "run_times": ["structure search with the learned potential PET-MAD and D3 (40 atoms): 133 s on 16 vCPUs (AMD EPYC).", "r²SCAN+rVV10 relaxation of a slab in our DFT code, 3 runs (16 to 40 atoms): 30 to 1,002 s each on 16 vCPUs (Intel Xeon).", "r²SCAN+rVV10 single point of a slab in our DFT code, 3 runs (16 to 40 atoms): 21 to 277 s each on 16 vCPUs (AMD EPYC, Intel Xeon)."]}